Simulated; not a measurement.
{"formula": "MnP4", "space_group": "Cc", "property": "Bader charges", "method": {"name": "r²SCAN, with Bader's analysis of the density", "program": "our DFT code", "known_error": "In our tests on over 100 crystals, our DFT code's and VASP's mean charges of an element differed by 0.01 e in the median, and by about 0.3 e at most, in perchlorates, where our DFT code's match a calculation with all the electrons."}, "notes": ["Sites are numbered by element in the order of the structure's list, and are given only where an element's atoms differ by 0.05 e or more.", "A Bader charge is not an oxidation state: in a salt it's usually smaller, and in an alloy it also counts how the atoms share the space.", "Our own script averages the atoms' charges, and gives any maximum of the density on a bond between two like atoms of a non-metal or metalloid to those atoms."], "values": {"mean_charges_e": {"Mn": 0.56, "P": -0.14}, "charges_of_unlike_sites_e": {"P1": -0.17, "P2": -0.09, "P3": -0.09, "P4": -0.17, "P5": -0.06, "P6": -0.23, "P7": -0.09, "P8": -0.22}, "mean_basin_volumes_Å3": {"Mn": 9.9, "P": 15.6}}, "structure": {"cell": {"a": 5.096, "b": 10.503, "c": 10.86, "beta": 93.82}, "sites": [["Mn", "4a", 0, 0.1001, 0], ["Mn", "4a", 0.2185, 0.2279, 0.2218], ["P", "4a", 0.0187, 0.1156, 0.7875], ["P", "4a", 0.0303, 0.4182, 0.7624], ["P", "4a", 0.1873, 0.4498, 0.9573], ["P", "4a", 0.1952, 0.2467, 0.4405], ["P", "4a", 0.2886, 0.0555, 0.5216], ["P", "4a", 0.3034, 0.2534, 0.0211], ["P", "4a", 0.4135, 0.1199, 0.7113], ["P", "4a", 0.425, 0.4276, 0.6967]], "relaxed_in": "r²SCAN", "starting_structure": "a calculated one from the Materials Project"}, "ground_state": {"method": "r²SCAN", "program": "our DFT code", "energy_above_hull_meV_per_atom": 0, "magnetic_order": "none"}, "notes_on_the_results": {"notes": ["The remaining notes are on the crystal's structure and ground state.", "At its size, the gap in r²SCAN is typically 20 to 40% too narrow, by our tests, and can be under half the real one."]}, "run_times": {"this_property": ["Our DFT code, r²SCAN single point with Bader charges (20 atoms, 144 k-points): 28 s on 16 vCPUs (AMD EPYC)."]}}